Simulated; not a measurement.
{"formula": "Ti2CoNiPt2Al2", "space_group": "P-4m2", "property": "magnetic ground state among collinear orders", "method": {"name": "r²SCAN", "program": "dft", "known_error": "On metals of V to Ni other than oxides and halides in our tests, it told rightly whether a magnet has a net moment or is an antiferromagnet in 82 of 96, made strong magnets' net moments 14% too large on average, and gave moments to 13 of 22 that have no magnetic order. Its competing phases and elements may have used any of our builds. Put on one zero, their energies agreed within 0.13 meV per atom in nine of ten, but about one magnetic run in fifty ended in another state."}, "notes": ["The moments are spins alone, and a site's is that within a sphere whose radius is about 0.4 of its atom's shortest bond.", "A label such as Pt2 counts that element's sites, in the structure's order.", "The values with spin–orbit coupling rest on a further run, with no atom moved and the spins started along c. All the others leave it out.", "Plain r²SCAN's moments in the antiferromagnetic metals that we tested were about right where the measured ones are large, but 1 to 2 μB too high where those are about 2 μB or less. Plain r²SCAN also gives moments, small or large, to many metals that have no magnetic order."], "caution": "Some of these results are doubtful; see the notes after them.", "structure": {"cell": {"a": 4.311, "c": 5.994}, "sites": [["Ti", "2g", 0, 0.5, 0.2524], ["Co", "1a", 0, 0, 0], ["Ni", "1c", 0.5, 0.5, 0.5], ["Pt", "1b", 0.5, 0.5, 0], ["Pt", "1d", 0, 0, 0.5], ["Al", "2g", 0, 0.5, 0.75]], "relaxed_in": "r²SCAN", "starting_structure": "a calculated one from the Open Quantum Materials Database"}, "values": {"magnetic_order": "antiferromagnetic", "kind_of_order_is_decided_in_this_method": false, "net_moment_μB_per_formula_unit": 0.0, "site_moments_μB": {"Co": [1.69, -1.69], "Pt2": [0.04, -0.04]}, "with_spin_orbit": {"sizes_of_spin_moments_μB": {"Co": 1.69}}, "without_it_on_the_same_k_points": {"sizes_of_spin_moments_μB": {"Co": 1.69}}, "list_of_orders": [{"order": "parallel spins", "energy_meV_per_magnetic_atom": 0}, {"order": "spins opposed in half of the Co–Co pairs at 4.29 Å and all at 6.06 Å", "energy_meV_per_magnetic_atom": 0.9}, {"order": "the ground state's order (spins opposed in half of the Co–Co pairs at 4.29 Å and 2/3 at 6.06 Å)", "energy_meV_per_magnetic_atom": 2.5}, {"order": "spins opposed in none of the Co–Co pairs at 4.29 Å and 1/3 at 6.06 Å", "energy_meV_per_magnetic_atom": 6.4}, {"order": "spins opposed in all of the Co–Co pairs at 4.29 Å and 1/3 at 6.06 Å", "energy_meV_per_magnetic_atom": 9.1}]}, "ground_state": {"method": "r²SCAN", "program": "dft", "energy_above_hull_meV_per_atom": 0}, "notes_on_the_results": {"notes": ["By their coarse meshes of k-points, the list's energies can be several meV off.", "The magnetic order is undecided, since the lowest states are too close to rank with confidence. One of them has a net moment of 2.3 μB per formula unit, and the values are for another. Spins are opposed in half of the Co–Co pairs at 4.31 Å and in none at 5.99 Å. The spins form alternating (100) layers, 4.3 Å apart.", "This is the lowest state found from eight collinear starts. The list's distances and energies, per Co, are from rougher runs with fewer k-points, on the structure relaxed from parallel spins. With the two compared states relaxed and with the full k-points, this state lies 1.7 meV per Co below parallel spins. The list leaves out further states, from +11.9 up."]}}